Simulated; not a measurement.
{"formula": "BaSeS", "space_group": "Cccm", "property": "effective masses", "method": {"name": "r²SCAN+rVV10 without spin–orbit coupling or phonons, as the bare bands' conductivity masses, averaged over each edge's carriers at 300 K", "program": "The DFT code and BoltzTraP2 26.3.1", "known_error": "In our tests against HSE06 with spin–orbit coupling, r²SCAN's mean masses were 8% off for the electrons of 12 semiconductors and 13% off for the holes of nine, which were mostly too light."}, "notes": ["A carrier's mass is the harmonic mean over directions.", "The distance to the next band is the least at one k-point, among the states within 0.1 eV of the edge.", "Coordinates of k are in the reciprocal axes of the conventional cell."], "caution": "Some of these results are doubtful; see the notes after them.", "structure": {"cell": {"a": 4.678, "b": 27.133, "c": 8.661}, "sites": [["Ba", "4a", 0, 0, 0.25], ["Ba", "8h", 0, 0.3335, 0.25], ["Se", "4e", 0.25, 0.25, 0], ["Se", "8l", 0.2468, 0.4132, 0], ["S", "4d", 0, 0.5, 0], ["S", "8l", 0.0069, 0.8333, 0]], "relaxed_in": "r²SCAN+rVV10", "starting_structure": "a calculated one from the Alexandria database"}, "values": {"electron_mass_mₑ": 0.4, "electron_masses_by_direction_mₑ": {"along b": 0.15, "along a": 1.5, "along c": 3.2}, "electron_density_of_states_mass_mₑ": 0.85, "effective_density_of_conduction_states_at_300_K_per_cm3": 2e+19, "conduction_bottom_at": "zone-boundary point k = (0, 1, 0)", "distance_to_the_next_conduction_band_eV": 0.12, "hole_mass_mₑ": 0.75, "hole_masses_by_direction_mₑ": {"along b": 0.42, "along a": 1.1, "along c": 1.3}, "hole_density_of_states_mass_mₑ": 1.3, "effective_density_of_valence_states_at_300_K_per_cm3": 3.9e+19, "valence_top_at": "Γ", "distance_to_the_next_valence_band_eV": 0.15}, "ground_state": {"method": "r²SCAN+rVV10", "program": "dft", "energy_above_hull_meV_per_atom": 91, "magnetic_order": "none"}, "notes_on_the_results": {"notes": ["HSE06 puts the valence top at zone-boundary point k = (0.5, 0.5, 0), so the holes' masses may differ from these.", "The remaining notes are on the crystal's structure and ground state.", "At its size, the gap in r²SCAN+rVV10 is typically 20 to 40% too narrow, by our tests, and can be under half the real one."]}, "run_times": {"this_property": ["r²SCAN+rVV10 single point with band energies, 6 runs (18 atoms, 20 k-points): from 13 s (bands at 30 k-points) to 50 s (bands at 320 k-points) on 16 vCPUs (AMD EPYC), summing to 3.5 min.", "BoltzTraP2, band interpolation and Boltzmann transport (18 atoms, 6 bands, 700 irreducible k-points): 23 s on 4 vCPUs (AMD EPYC).", "Together these used 58 vCPU-minutes."]}}